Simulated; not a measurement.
{"material": "amorphous W₇₉Si₂₁", "nominal_atomic_percent": {"Si": 21.0, "W": 79.0}, "how_its_cells_were_made": "The learned potential PET-MAD-S 1.6 cooled 6 melts of about 100 atoms (starting temperature 3200 to 3500 K) at 35 to 39 K/ps, with its pressure corrected to DFT's, to 45% of their starting temperature, and then to 300 K in a few ps. VASP, in r²SCAN at one k-point, without spin, then relaxed each glass's atoms and volume at 0 K. So fast a quench leaves more disorder than a real glass has, and the composition may really crystallise or unmix.", "cells": 6, "density": {"method": "The volume that VASP's r²SCAN gave after the learned potential's quench.", "known_error": "Against 31 measured amorphous metals it was 3% high on average, and its root-mean-square error in a change was 9%.", "g_per_cm3": 16.2}, "resistivity": {"method": "Calculated by the Kubo–Greenwood formula, in r²SCAN without spin, by our plane-wave PAW DFT code, at 500 eV on a shifted 3×3×3 mesh. The formula's delta function is broadened to a half-width of 0.1 eV at 1/e of its height. The cells' conductivities are averaged over the axes and then over the cells. The structure is VASP's relaxed one, with no thermal motion, so the temperature enters only by the Fermi function. Spin–orbit coupling, localisation beyond the cell, and a real sample's impurities, voids and surfaces are left out.", "known_error": "It narrowly missed our bar on 93 measured amorphous metals with under 40% of Mn, Fe and Co. It was about 10% low on average, and the root-mean-square error of the logarithm was 26% (32% among films), against 53% for one constant. By a split made afterwards, the 71 that are based on transition metals give 21% against 28%, with 83% of clearly different pairs in the right order, where our bar is 85%. All ten that measure over 300 µΩ cm came out at 0.4 to 0.7 of that. Only one of the 93 held nitrogen, and none was a boride or phosphide of an early transition metal.", "numerical_tests": "In tests on other cells, a 4×4×4 mesh moved seven resistivities by −2 to +7%. In PBEsol, 200 atoms moved three glasses' by about 1%, and raised a better conductor's by 19%. Our own sum on VASP's matrix elements agreed within 3% in three cells, in r²SCAN and PBEsol.", "cautions": ["Some of these results are doubtful; see the notes after them."], "at_300_k_microohm_cm": 164.0, "its_standard_error_over_the_cells": 4.0, "by_cell_microohm_cm": {"1": 164.0, "2": 172.0, "3": 175.0, "4": 152.0, "5": 154.0, "6": 168.0}, "at_other_broadenings_microohm_cm": {"0.05 eV": 172.0, "0.2 eV": 161.0, "0.4 eV": 152.0}, "notes_on_the_results": {"cautions": ["In cell 4, Bragg reflections are stronger than in most of our glasses, and such partial order can lower the resistivity.", "In cells 2, 3 and 6, the program found no broadening at which the conductivity is level at 300 K.", "Among the checked alloys that were calculated at 100 to 200 µΩ cm, one constant did as well as this method (22%), so a small difference from another such alloy may not be real."]}}, "thermal_conductivity": {"method": "The electrons' part is from the same Kubo–Greenwood sums, in r²SCAN without spin, by our plane-wave PAW DFT code. The vibrations' part is by the harmonic theory of Allen and Feldman, in r²SCAN without spin, by our plane-wave PAW DFT code. That relaxed the atoms of cells 1 and 2 again, and found the force constants by perturbation theory, at 500 eV and Γ with the levels smeared by 0.2 eV. They were interpolated to 4×4×4 wavevectors, and the theory's delta function was given a standard deviation of 0.49 meV. The structure is frozen at every temperature. Anharmonicity and the long free paths of sound waves are left out.", "known_error": "It failed our check on 17 totals from laboratories, with a root-mean-square error of the logarithm of 44%, against 42% for a guess from one resistivity for all. Without one paper's three Fe–Sn films, whose values are indirect, those are 27 and 39%. By a split made afterwards, the seven non-magnetic ones, all bulk glasses of Zr or Pd, give 9 and 15%, but are too few to judge by. The electrons' part has the resistivity's error. In five non-magnetic glasses the vibrations' part was 0.4 to 0.8 of what the measured total leaves after the Wiedemann–Franz law. Only room temperature was compared.", "total_at_300_k_w_per_m_k": 5.04, "electrons_part_at_300_k_w_per_m_k": 4.5, "their_lorenz_number_v2_per_k2": 2.46e-08, "vibrations_part_at_300_k_w_per_m_k": 0.54, "total_by_temperature_w_per_m_k": {"100 K": 1.94, "150 K": 2.75, "200 K": 3.52, "250 K": 4.28, "300 K": 5.04, "400 K": 6.57, "500 K": 8.13, "600 K": 9.72}}, "thermopower": {"method": "The same Kubo–Greenwood sums, in r²SCAN without spin, by our plane-wave PAW DFT code.", "known_error": "It isn't converged in the mesh or the broadening, and halving or doubling that flipped its sign in about a third of 270 alloys. In three papers' nine glasses, eight of them based on Ca or Ga, its sign was right, and its root-mean-square error was 4 µV/K, against 6 for guessing zero. It didn't follow their changes with composition.", "at_300_k_microvolt_per_k": -0.2, "its_standard_error_over_the_cells": 2.0, "at_other_broadenings_microvolt_per_k": {"0.05 eV": -1.3, "0.2 eV": -0.1}}, "density_of_states": {"method": "Our sums over the same levels, in r²SCAN without spin, by our plane-wave PAW DFT code, each broadened by exp(−x²/s²) with s = 0.15 eV, and counting both spins.", "known_error": "It wasn't checked against measurements. A measured Sommerfeld coefficient is larger than the bare one, by the electrons' coupling to vibrations and spins.", "at_the_fermi_level_per_ev_and_atom": 0.56, "bare_sommerfeld_coefficient_mj_per_k2_and_mole_of_atoms": 1.3, "by_depth_below_the_fermi_level_per_ev_and_atom": {"0.5 eV": 0.61, "1 eV": 0.71, "1.5 eV": 0.81, "2 eV": 0.92, "2.5 eV": 0.99, "3 eV": 1.04, "3.5 eV": 0.98, "4 eV": 0.83, "4.5 eV": 0.69, "5 eV": 0.61, "5.5 eV": 0.53, "6 eV": 0.44, "6.5 eV": 0.36, "7 eV": 0.3, "7.5 eV": 0.19, "8 eV": 0.05}}, "thermodynamics": {"method": "Our harmonic sums over the modes of cells 1 and 2, in r²SCAN without spin, by our plane-wave PAW DFT code, at constant volume and with no part for electrons or spins.", "known_error": "They weren't checked against measurements. They leave out anharmonicity, expansion, the glass transition and the configurational entropy.", "heat_capacity_j_per_g_k": {"100 K": 0.103, "150 K": 0.127, "200 K": 0.14, "250 K": 0.148, "300 K": 0.153, "400 K": 0.158, "500 K": 0.16, "600 K": 0.162}, "vibrational_entropy_at_300_k_j_per_k_and_mole_of_atoms": 33.8, "zero_point_energy_mev_per_atom": 33.6}, "run_times": ["r²SCAN ground state and Kubo–Greenwood sums in our DFT code, 6 runs (100 atoms): 127 to 213 s each on 16 vCPUs (AMD EPYC).", "r²SCAN relaxation, perturbation theory and Allen–Feldman sums in our DFT code, 2 runs (100 atoms): 584 to 713 s each on 16 vCPUs (AMD EPYC)."]}